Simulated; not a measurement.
{"formula": "InSn3", "space_group": "I4/mmm", "property": "Bader charges", "method": {"name": "r²SCAN, with Bader's analysis of the density", "program": "our DFT code", "known_error": "In our tests on over 100 crystals, our DFT code's and VASP's mean charges of an element differed by 0.01 e in the median, and by about 0.3 e at most, in perchlorates, where our DFT code's match a calculation with all the electrons."}, "notes": ["A Bader charge is not an oxidation state: in a salt it's usually smaller, and in an alloy it also counts how the atoms share the space.", "Our own script averages the atoms' charges, and gives any maximum of the density on a bond between two like atoms of a non-metal or metalloid to those atoms.", "Electrons between the atoms, as in an electride, count as an atom's unless the density has a maximum there.", "The values leave out spin–orbit coupling.", "The remaining notes are on the crystal's structure and ground state.", "r²SCAN puts grey tin, the reference for Sn, about 0.1 eV per atom too far below white tin, the metal (against the real difference in Mehl et al., arXiv:2010.07168). So a metal's formation energy can be about 0.1 eV too high for each Sn atom, as our fit to measured intermetallics also finds, with a wide scatter. That changes its energy above the hull only where elemental Sn is a competing phase."], "structure": {"cell": {"a": 5.01, "c": 8.623}, "sites": [["In", "2a", 0, 0, 0], ["Sn", "2b", 0, 0, 0.5], ["Sn", "4d", 0, 0.5, 0.25]], "relaxed_in": "r²SCAN", "starting_structure": "a calculated one from the Alexandria database"}, "values": {"mean_charges_e": {"In": 0.14, "Sn": -0.05}, "mean_basin_volumes_Å3": {"In": 24.9, "Sn": 27.8}}, "ground_state": {"method": "r²SCAN", "program": "our DFT code", "energy_above_hull_meV_per_atom": 171, "magnetic_order": "none"}, "run_times": {"this_property": ["Our DFT code, r²SCAN single point with Bader charges (4 atoms, 2,025 k-points): 15 s on 4 vCPUs (AMD EPYC)."]}}